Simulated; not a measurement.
{"step": "Al–O + H₂ → Al–H + H–O", "site": "one of the stack's own Al–O bonds", "place": "2.9 Å into the amorphous Al₂O₃ from interface 1, amorphous InGaZn₄O₇ under amorphous Al₂O₃", "stack": "amorphous Al₂O₃ on amorphous InGaZn₄O₇", "series": ["the reactions of one bond (at Al149–O257, one of the stack's own Al–O bonds) in a stack of amorphous Al₂O₃ on amorphous InGaZn₄O₇, by the reagent", "the step X–Y + H₂ → X–H + H–Y (X and Y are the bond's own atoms), at the bonds of one interface in a stack of amorphous Al₂O₃ on amorphous InGaZn₄O₇, at interface 1, amorphous InGaZn₄O₇ under amorphous Al₂O₃"], "model": "The clean cell has 273 atoms and is 11.0 × 11.0 Å in the plane. It repeats 14 Å of amorphous InGaZn₄O₇ and 11 Å of amorphous Al₂O₃, with no vacuum. The periodic stack has 14 Å of amorphous InGaZn₄O₇ and 11 Å of amorphous Al₂O₃, with two abrupt interfaces and no hydrogen. Both glasses were melted and quenched together, with walls to keep their cations from mixing, on the learned potential NEP89, and then annealed on the learned potential PET-MAD, while a restraint kept the layers from polarising along the normal. This one was chosen from 10 that r²SCAN relaxed, by their energies, gaps, built-in fields and odd coordinations. r²SCAN aged it by keeping whichever of 490 local disturbances lowered it, and relaxed its atoms and its period at a fixed area. The disorder of so small a cell leaves a built-in field of about 0.6 V/nm in the amorphous Al₂O₃, in r²SCAN. It is one model of many possible local structures.", "method": "Plane-wave PAW DFT in our DFT code, with waves that fade out about a cutoff of 510 eV and end at 561, the one k-point (¼, ¼, ¼) and 0.01 eV of Gaussian smearing. A model of springs sketched routes for this step, with its possible partners and the sides from which they meet. A learned potential followed those, and proposed 2 routes. The meta-GGA r²SCAN took a single point at each one's top, and relaxed the ends of each, with all atoms free in a fixed lattice. It ran a climbing-image nudged elastic band of five inner images on 1 of them. The screened hybrid HSE06 then relaxed that route's ends and band again. The values in the double range-separated hybrid HISS are single points on HSE06's structures. The values in r²SCAN+rVV10 and the GGA RPBE are single points on r²SCAN's structures. The periodic images of each stage's fitted dipole are removed by this study's own model of layered dielectrics. Every functional's start, top and end were solved with a search for lower electronic states. This is one step at one site of one model, and another mechanism can be lower. The energies have no vibrations, tunnelling or temperature.", "known_errors": "Against 10 measured activation energies of H₂'s reaction with dangling bonds and of the H's loss, with zero-point terms, HSE06 was 0.35 eV off on average (16% of their size). That missed our marks, but beat predicting no change between like cases. The others' mean misses were: HISS 0.36 eV (17%), r²SCAN 0.39 eV (18%). At the Si and Ge of a channel, its barriers counted from H₂ in the gas were on average 0.33 eV too low (21%), and its energies to free an H atom 0.48 eV too high (18%). Some of the measured barriers count from H₂ dissolved in the oxide, which could move that first error by 0.1 eV (6%) either way. Those are all in Si, SiGe, SiC or SiO₂, and no other material's, passivant's or step's energy was checked. In 162 cases drawn at random, a wider search from another seed found a top over 0.1 eV lower in r²SCAN for 11, by up to 1.05 eV (65% of its barrier). In 124 cases, VASP's r²SCAN barrier on the same structures differed by 0.01 eV on average (0.9%).", "notes": ["In r²SCAN another route's start, with the reactants placed otherwise, lies 0.10 eV under this one's, so the barrier from there is that much higher."], "conventions": "The reaction energy is the end's less the start's. Each is this route's own local minimum, with the reactants or the products side by side, and their lowest form can lie well under it. Atoms keep their numbers in the clean stack, but for added ones and the site's own H, which follow those, and z runs across the layers. Each near atom is given in one periodic image, so a bond may cross the cell's edge. An IAO charge is an atom's charge in our DFT code's intrinsic atomic orbitals.", "bonds_in_HSE06": {"broken": ["O101–Al149", "Al144–O222", "Al176–O229", "H274–H275"], "formed": ["Al149–H274", "Al161–O218", "Al194–H274", "O257–H275"]}, "barrier_eV": {"HSE06": 0.1, "HISS": 0.08, "r²SCAN": 0.12, "r²SCAN+rVV10": 0.14, "RPBE": 0.29}, "reverse_barrier_eV": {"HSE06": 0.19, "HISS": 0.18, "r²SCAN": 0.13, "r²SCAN+rVV10": 0.13, "RPBE": 0.15}, "reaction_energy_eV": {"HSE06": -0.09, "HISS": -0.11, "r²SCAN": -0.01, "r²SCAN+rVV10": 0.0, "RPBE": 0.15}, "eV over the neutral site alone and H₂ in the gas": {"start": {"HSE06": 1.26, "HISS": 1.27, "r²SCAN": 1.2, "r²SCAN+rVV10": 1.07, "RPBE": 1.53}, "top": {"HSE06": 1.37, "HISS": 1.34, "r²SCAN": 1.32, "r²SCAN+rVV10": 1.21, "RPBE": 1.82}, "end": {"HSE06": 1.17, "HISS": 1.16, "r²SCAN": 1.19, "r²SCAN+rVV10": 1.08, "RPBE": 1.68}}, "agreement_of_the_functionals": {"spread_of_the_barrier": "0.21 eV, where HSE06's barrier is 0.10 eV", "all_give_the_reaction_energy_one_sign": false}, "paths": {"HSE06": {"distance_along_it_angstrom": [0.0, 0.68, 1.39, 2.06, 2.67, 3.29, 3.97], "uncorrected_energy_eV": [0.0, 0.01, 0.07, 0.09, 0.11, -0.06, -0.09], "lengths_angstrom": {"O101–Al149": [2.19, 2.36, 2.58, 2.68, 2.75, 2.81, 2.83], "Al144–O222": [2.01, 2.05, 2.26, 2.56, 2.67, 2.77, 2.74], "Al149–O257": [2.31, 2.84, 3.08, 3.18, 3.13, 3.05, 3.02], "Al149–H274": [2.85, 2.85, 2.5, 2.13, 1.88, 1.77, 1.8], "Al161–O218": [2.53, 2.61, 2.62, 2.64, 2.58, 2.32, 2.09], "Al176–O229": [2.12, 2.12, 2.14, 2.15, 2.17, 2.22, 2.49], "Al194–H274": [2.67, 2.58, 2.32, 2.18, 2.08, 1.91, 1.92], "O257–H275": [1.8, 1.76, 1.76, 1.72, 1.41, 1.02, 1.0], "H274–H275": [0.75, 0.76, 0.76, 0.77, 0.83, 1.21, 1.28]}}, "r²SCAN": {"distance_along_it_angstrom": [0.0, 0.57, 1.27, 1.91, 2.53, 3.09, 3.68], "uncorrected_energy_eV": [0.0, 0.01, 0.07, 0.11, 0.12, 0.02, 0.0], "lengths_angstrom": {"O101–Al149": [2.2, 2.31, 2.55, 2.67, 2.74, 2.8, 2.83], "Al144–O222": [2.0, 2.03, 2.18, 2.47, 2.62, 2.71, 2.72], "Al149–O257": [2.35, 2.81, 3.09, 3.19, 3.15, 3.05, 3.03], "Al149–H274": [2.86, 2.83, 2.55, 2.21, 1.92, 1.78, 1.8], "Al161–O218": [2.55, 2.62, 2.63, 2.65, 2.6, 2.42, 2.17], "Al176–O229": [2.13, 2.13, 2.15, 2.17, 2.18, 2.21, 2.43], "Al194–H274": [2.68, 2.62, 2.36, 2.19, 2.08, 1.94, 1.93], "O257–H275": [1.81, 1.8, 1.78, 1.73, 1.45, 1.06, 1.02], "H274–H275": [0.75, 0.75, 0.76, 0.76, 0.81, 1.14, 1.23]}}}, "hydrogen's_vibrations_in_r²SCAN": {"moving_atoms_with_all_others_held": ["H274", "H275"], "harmonic_modes_per_cm": {"start": [540, 573, 654, 890, 921, 4269], "top": [360, 737, 865, 1068, 1333, 3199], "end": [787, 919, 1221, 1400, 1479, 2522], "H₂ in the gas": [4437]}, "note": "The top's unstable mode needs atoms that are held here, so it isn't among these, and the top's zero-point term keeps a mode too many.", "zero_point_energy_to_add_eV": {"barrier": {"H": -0.018, "D": -0.013}, "top_over_H₂_in_the_gas": {"H": 0.19, "D": 0.14}, "reverse_barrier": {"H": -0.048, "D": -0.034}, "reaction_energy": {"H": 0.03, "D": 0.021}}}, "rates": {"about": "Estimates as (kT/h) exp(−barrier/kT), with any zero-point term above, and with no entropy or tunnelling. They are for atoms that already lie as at that end, so the supply of a reactant isn't in them. A barrier under 0.15 eV has none, nor has a path with no top between its ends, or an end that is held or that lies over a dip. The isotope ratio is from the harmonic partition functions of the modes above. An error of 0.1 eV is a factor of 18 at 125 °C, and of 6 at 400 °C.", "forward at 125 °C": {"log10_per_second": {"RPBE": 9.5}, "rate_over_that_with_D_for_every_moving_H": 1.3}, "forward at 400 °C": {"log10_per_second": {"RPBE": 11.1}, "rate_over_that_with_D_for_every_moving_H": 1.2}}, "electrons_in_HSE06": {"gap of amorphous InGaZn₄O₇, eV": 2.47, "start": {"iao_charges": {"H274": 0.06, "H275": 0.02, "Al149": 1.3, "O257": -0.93}}, "top": {"iao_charges": {"H274": -0.12, "H275": 0.19, "Al149": 1.29, "O257": -0.93}, "localised orbitals over the valence edge of amorphous InGaZn₄O₇": [{"eV": -0.09, "spin": "both", "filling": 1.0, "largest_shares": {"O257": 0.16, "O228": 0.16, "H274": 0.09, "O222": 0.05}}]}, "end": {"iao_charges": {"H274": -0.29, "H275": 0.34, "Al149": 1.23, "O257": -0.8}, "localised orbitals over the valence edge of amorphous InGaZn₄O₇": [{"eV": 0.09, "spin": "both", "filling": 1.0, "largest_shares": {"H274": 0.32, "O228": 0.21, "O211": 0.06, "O257": 0.06}}]}}, "ends_in_HSE06": {"start": [{"atom": "H274", "bonds_angstrom": {"H275": 0.747}}, {"atom": "H275", "bonds_angstrom": {"H274": 0.747}}, {"atom": "Al149", "bonds_angstrom": {"O262": 1.767, "O228": 1.819, "O232": 1.843, "O216": 1.854, "O101": 2.19}}, {"atom": "O257", "bonds_angstrom": {"Al163": 1.739, "Al161": 1.749}, "bond_angles_degrees": [126.6]}], "end": [{"atom": "H274", "bonds_angstrom": {"Al149": 1.796, "Al194": 1.917}, "bond_angles_degrees": [97.1]}, {"atom": "H275", "bonds_angstrom": {"O257": 1.003}}, {"atom": "Al149", "bonds_angstrom": {"O232": 1.745, "O262": 1.794, "H274": 1.796, "O228": 1.811, "O216": 1.834}}, {"atom": "O257", "bonds_angstrom": {"H275": 1.003, "Al163": 1.757, "Al161": 1.86}, "bond_angles_degrees": [104.0, 109.8, 141.0]}]}, "near_atoms_in_HSE06_angstrom": {"start": {"H275": [0.61, -0.04, -0.81], "H274": [1.05, -0.44, -1.26], "O257": [-1.0, 0.41, -0.13], "Al149": [-0.58, -1.71, 0.7], "Al161": [-2.18, 0.53, 1.15], "O262": [-1.63, -0.93, 1.9], "Al163": [-1.22, 0.84, -1.8], "O228": [0.28, -2.5, -0.69], "O211": [2.65, 0.87, -0.02], "Al194": [2.41, -0.66, 1.02], "Al180": [1.8, 1.59, -1.48], "O232": [0.98, -1.56, 1.66], "O243": [1.9, 0.7, 2.28], "O245": [-1.03, -0.58, -2.83], "O116": [0.22, 1.85, -2.41], "O213": [1.3, 2.99, -0.15], "O101": [-2.21, -2.11, -0.7], "O70": [2.72, -1.72, -0.57], "O134": [-1.83, 1.92, 2.14], "O239": [2.41, 0.21, -2.68], "O234": [-3.76, 0.05, 0.38], "Zn61": [0.69, -0.24, -3.76], "Al144": [-1.09, -3.74, -0.58], "O216": [-0.99, -3.44, 1.22], "O94": [-2.85, 1.52, -1.93], "Al166": [3.6, -0.84, -1.8], "O229": [-0.46, -2.54, 3.89], "O218": [-3.33, 0.3, 3.39], "Al176": [-1.55, -3.97, 2.77], "O222": [0.53, -4.93, -0.58]}, "top, those over 0.1 Å from the start": {"H275": [0.0, 0.0, 0.0], "H274": [0.63, -0.53, 0.03], "O257": [-1.08, 0.88, -0.26], "Al149": [-0.29, -1.91, 0.94], "O262": [-1.43, -0.88, 1.82], "Al163": [-1.31, 1.01, -1.95], "O228": [0.24, -2.62, -0.63], "O211": [2.61, 0.78, -0.06], "Al194": [2.43, -0.76, 1.05], "O232": [1.21, -1.86, 1.83], "O243": [1.87, 0.58, 2.27], "O245": [-1.1, -0.5, -2.83], "O116": [0.2, 1.93, -2.47], "O101": [-2.38, -2.06, -0.83], "O239": [2.25, 0.2, -2.6], "Al144": [-1.35, -3.52, -0.61], "O94": [-2.95, 1.64, -2.09], "Al166": [3.49, -0.8, -1.72], "O222": [0.84, -5.05, -0.59]}, "end, those over 0.1 Å from the start": {"H275": [-0.38, 0.35, 0.05], "H274": [0.63, -0.4, 0.23], "O257": [-1.26, 0.77, -0.19], "Al149": [-0.21, -1.85, 0.88], "Al161": [-2.33, 0.47, 1.3], "O262": [-1.39, -0.92, 1.86], "Al163": [-1.37, 0.96, -1.93], "O228": [0.25, -2.62, -0.69], "O211": [2.75, 0.83, -0.03], "Al194": [2.35, -0.75, 1.02], "O232": [1.24, -1.95, 1.85], "O243": [1.85, 0.59, 2.27], "O245": [-1.12, -0.53, -2.83], "O213": [1.3, 2.89, -0.1], "O101": [-2.43, -2.06, -0.87], "O70": [2.72, -1.81, -0.52], "O239": [2.22, 0.18, -2.56], "Al144": [-1.38, -3.49, -0.63], "O94": [-3.0, 1.57, -2.06], "Al166": [3.49, -0.84, -1.75], "O229": [-0.32, -2.49, 4.03], "O218": [-3.27, 0.32, 3.16], "Al176": [-1.56, -4.14, 2.65], "O222": [0.86, -5.08, -0.61]}}, "run_times": ["r²SCAN relaxation in our DFT code (273 atoms): 41 s on 16 vCPUs (AMD EPYC).", "r²SCAN single point with a search for lower states in our DFT code, 4 runs (273 to 275 atoms): 156 to 200 s each on 16 vCPUs (AMD EPYC).", "sketches of the reaction's routes from a model of springs: 3 s on 2 vCPUs (AMD EPYC).", "searches for saddles and their ends with a learned potential, and not DFT (275 atoms): 49 s on one shared H100.", "r²SCAN single point in our DFT code, 2 runs (275 atoms): 38 to 45 s each on 16 vCPUs (AMD EPYC).", "r²SCAN relaxation of a reaction's end in our DFT code, 4 runs (275 atoms): 105 to 150 s each on 16 vCPUs (AMD EPYC).", "r²SCAN elastic band in our DFT code (275 atoms): 879 s on 16 vCPUs (AMD EPYC).", "HSE06 relaxation in our DFT code (273 atoms): 400 s on 16 vCPUs (AMD EPYC).", "HSE06 single point with a search for lower states in our DFT code (273 atoms): 607 s on 32 vCPUs (AMD EPYC).", "HSE06 relaxation of a reaction's end in our DFT code, 2 runs (275 atoms): 16 s each on one H200.", "HSE06 elastic band in our DFT code (275 atoms): 107 s on one H100.", "HSE06 single point with a search for lower states in our DFT code (275 atoms): 40 s on one H100.", "HSE06 single point with a search for lower states in our DFT code, 2 runs (275 atoms): 38 to 50 s each on one H200.", "HISS single point with a search for lower states in our DFT code (275 atoms): 53 s on one H200.", "HISS single point with a search for lower states in our DFT code (273 atoms): 625 s on 32 vCPUs (AMD EPYC).", "HISS single point with a search for lower states in our DFT code, 2 runs (275 atoms): 76 to 81 s each on one H100.", "RPBE single point with a search for lower states in our DFT code, 4 runs (273 to 275 atoms): 117 to 137 s each on 16 vCPUs (AMD EPYC).", "r²SCAN+rVV10 single point with a search for lower states in our DFT code, 4 runs (273 to 275 atoms): 150 to 199 s each on 16 vCPUs (AMD EPYC).", "r²SCAN displacements of hydrogen in our DFT code, 3 runs (275 atoms): 393 to 451 s each on 16 vCPUs (AMD EPYC, Intel Xeon)."]}